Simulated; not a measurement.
{"material": "amorphous SiO₂/largely crystalline HfO₂ with an oxide layer of 75% Lu and 25% Dy", "family": "dipole layers between amorphous silica and largely crystalline hafnia", "design": {"dopant": "Dy", "codopant": "Lu", "share": 75}, "added_cations_1e14_per_cm2": {"Dy": 1.81, "Lu": 5.44}, "method": "Learned potentials made this structure. NEP89 quenched the two films, and PET-MAD relaxed them, and then, with every mass set to 25 u, melted the middle of the stack at 5000 K, held it at 3200 K for 4.5 ps, cooled it to 1400 K in 9 ps and then to 100 K, and relaxed it. r²SCAN in our DFT code at 500 eV (PAW, Γ point, dipole correction) then relaxed it for up to 12 steps, towards 0.12 eV/Å. Atoms tagged 0 stayed where the potentials put them, and those tagged 2 moved as one body. The undoped stacks' and crystalline oxides' values were calculated beforehand in our DFT code, with the same PAW files. A threshold shift is the vacuum step of a blank, which is the same stack with a layer of HfO₂, less this stack's. The learned potential is poor for open 4f shells, so it melted Y in place of Dy, and only the DFT relaxation tells the two apart. There Dy is trivalent, with its 4f electrons held in the core, so their levels are left out of the gap.", "check_against_measurements": "This method missed its check: for six elements, differences between mean shifts were 0.32 V off, where 0.25 was allowed and predicting no change gives 0.44. That supports a large change's direction, and not its size. The other quantities are unchecked. Measured with Dy alone, in other stacks: about −0.25 V from a 1 nm cap, of which an unknown share reached the interface (Van Elshocht et al., Journal of Vacuum Science and Technology B 27, 209, 2009). No measured shift was compared for Lu.", "limits": "There is no silicon channel, gate metal or fixed charge, and the layer was put at the interface by hand. The potentials have no explicit long-range electrostatics. PET-MAD's energies favour large dipoles more than r²SCAN's do, so it probably exaggerates differences between layers. The slab's free faces can set its gap. The melt's height is fixed by an assumed volume for each oxide, which the added thickness mostly repeats.", "note": "This is one small glass. Its step scatters from glass to glass by 0.6 to 1.2 V, depending on the layer, so only the mean of many is a prediction. A state's shares are as our DFT code divides it among the atoms, and another division would give other shares.", "caution": "Some of these results are doubtful; see the notes after them.", "zero_of_the_shifts": "The blank only adds HfO₂ to HfO₂, which should shift nothing, yet its vacuum step lies 0.26 ± 0.05 V from that of the stack with no layer, for an unknown cause. So the zero of these shifts is unsure by about that much, and those from the blank were mostly more negative than the measured ones.", "threshold_shift_of_all_cells_V": {"mean": -0.384, "standard_error": 0.072, "cells": 127, "mean_from_the_stack_with_no_layer": -0.117}, "r2SCAN": {"vacuum_step_hafnia_less_silica_eV": -1.433, "slab_gap_eV": 4.191, "highest_filled_state_shares": {"O": 0.93, "Si": 0.03, "Hf": 0.0, "Lu": 0.04, "Dy": 0.0}, "lowest_empty_state_shares": {"O": 0.46, "Si": 0.0, "Hf": 0.51, "Lu": 0.03, "Dy": 0.01}, "threshold_shift_V": -0.422, "largest_force_left_eV_per_angstrom": 0.103, "dopants": {"Dy": {"effective_coordination_number": 5.43, "oxygen_bond_angstrom": 2.277, "share_of_its_oxygens_on_Si": 0.7, "share_of_its_oxygens_on_Hf": 0.3}, "Lu": {"effective_coordination_number": 5.26, "oxygen_bond_angstrom": 2.225, "share_of_its_oxygens_on_Si": 0.5, "share_of_its_oxygens_on_Hf": 0.5}}, "Si_O_Si_bridges": 40, "oxygens_on_one_Si": 16, "O_O_bonds": 0}, "structure_from_the_learned_potentials": {"cell_angstrom": [10.5, 10.5, 29.0], "elements": "O O O O O O O O O O Si O O Si O Si O Si Si Si O O Si O Si Si O O O O O O O O O Si Si Si Si O O O O Si Si Si Si O O O O O O Si O Si Si Si O Si Si O O O Si O O O O O O O Hf O O Hf O O O Hf Hf O Hf O Hf Hf Hf Hf O Hf O O Hf O O O Hf Hf Hf O O O O O O O O O O O O Hf Hf O Hf Hf O O O Hf O O Hf O O O O O Hf O O O O O O Hf O O Hf O O O O Hf Lu Lu Dy Lu O O Dy O O O Lu O O O O Lu Lu O O O", "tags": "00000010100110011001011100111000000101111111001101010010101110101011111111121122221111221121212211222221111222121122121111112121212212212211222211111111111111111111", "positions_angstrom": [[5.554, 1.892, 6.173], [6.562, 4.452, 5.665], [10.26, 9.547, 7.61], [0.335, 1.472, 8.729], [4.855, 10.169, 7.537], [3.696, 0.195, 5.197], [6.783, 9.482, 17.982], [0.95, 10.071, 5.284], [1.333, 8.374, 12.124], [6.982, 8.707, 7.638], [5.445, 3.518, 6.467], [4.064, 5.353, 15.052], [5.022, 0.098, 12.309], [2.313, 3.588, 6.101], [0.058, 5.784, 7.876], [3.582, 7.257, 9.603], [9.127, 5.638, 15.42], [0.138, 5.9, 6.261], [1.889, 1.726, 8.333], [4.754, 6.354, 13.996], [4.656, 7.613, 8.442], [2.471, 6.11, 9.213], [1.338, 8.631, 10.57], [7.917, 3.629, 9.545], [2.177, 0.62, 5.657], [10.296, 10.442, 8.939], [7.126, 3.668, 12.08], [2.091, 0.898, 12.419], [10.112, 10.372, 12.503], [8.821, 9.131, 5.58], [3.919, 3.954, 6.009], [5.776, 3.847, 8.057], [0.394, 7.495, 5.912], [2.238, 0.575, 7.265], [6.264, 9.827, 5.397], [6.148, 0.012, 11.175], [7.304, 8.705, 6.025], [2.406, 2.168, 11.38], [0.798, 6.102, 9.297], [0.238, 5.145, 10.471], [8.933, 1.896, 11.362], [6.084, 5.439, 10.002], [2.802, 8.62, 9.885], [0.567, 4.595, 11.986], [7.601, 5.665, 6.107], [6.919, 4.729, 8.861], [8.974, 0.264, 11.42], [6.207, 6.694, 14.695], [7.612, 5.646, 7.73], [4.436, 7.055, 10.955], [9.173, 5.46, 5.66], [8.935, 10.355, 9.818], [2.057, 3.175, 7.648], [10.387, 9.056, 6.068], [0.847, 10.071, 10.103], [5.102, 0.3, 6.053], [5.777, 6.257, 11.35], [5.566, 8.991, 8.403], [1.536, 5.542, 12.839], [0.926, 0.31, 13.393], [7.656, 2.75, 10.874], [7.103, 7.134, 5.57], [5.172, 5.439, 12.682], [1.957, 2.213, 5.234], [10.236, 6.64, 16.117], [1.336, 4.87, 5.751], [5.842, 9.58, 9.894], [7.136, 6.853, 11.915], [1.12, 3.103, 11.657], [0.389, 7.599, 9.736], [2.634, 1.758, 9.797], [6.385, 1.646, 10.779], [1.2, 2.748, 18.416], [6.531, 1.71, 18.018], [8.405, 6.763, 20.0], [1.348, 7.219, 22.271], [4.481, 9.178, 16.164], [9.924, 3.916, 19.054], [8.348, 5.853, 23.747], [10.098, 4.554, 23.376], [4.85, 1.97, 22.274], [4.85, 5.85, 23.743], [10.062, 0.177, 19.695], [6.674, 6.967, 17.925], [10.352, 5.818, 19.542], [8.32, 8.298, 18.456], [6.596, 9.803, 23.373], [6.601, 4.557, 23.374], [8.371, 2.637, 16.298], [6.539, 0.294, 19.628], [6.597, 8.33, 21.981], [1.034, 9.495, 20.158], [1.347, 1.968, 22.275], [1.315, 6.931, 20.22], [1.347, 8.659, 23.796], [8.346, 0.601, 23.75], [4.902, 8.417, 17.858], [8.426, 2.752, 18.342], [10.096, 9.804, 23.374], [3.099, 3.08, 21.989], [10.098, 3.08, 21.988], [8.345, 8.66, 23.793], [4.852, 3.41, 23.8], [6.974, 4.29, 18.525], [10.042, 1.502, 18.037], [4.997, 7.235, 20.122], [5.064, 1.763, 20.2], [4.845, 0.601, 23.746], [10.098, 8.33, 21.984], [3.098, 8.331, 21.984], [9.798, 9.473, 17.911], [8.348, 7.218, 22.268], [4.996, 3.121, 18.796], [10.434, 8.133, 15.484], [4.847, 7.219, 22.269], [3.099, 4.554, 23.376], [3.002, 8.291, 18.724], [1.349, 5.849, 23.744], [5.314, 1.255, 14.653], [6.444, 5.875, 19.709], [9.808, 6.728, 17.751], [6.626, 3.842, 14.684], [3.15, 6.356, 19.514], [1.706, 5.007, 18.686], [8.349, 3.411, 23.8], [8.278, 1.678, 20.06], [10.095, 5.801, 21.788], [1.265, 1.65, 20.14], [8.348, 1.968, 22.276], [4.167, 6.245, 17.625], [1.348, 3.408, 23.803], [3.091, 0.552, 21.789], [5.039, 3.546, 16.751], [3.098, 5.803, 21.789], [10.094, 0.552, 21.79], [2.696, 10.255, 19.57], [4.848, 8.658, 23.797], [6.595, 0.552, 21.789], [6.348, 2.32, 15.913], [4.75, 9.908, 19.348], [1.345, 0.6, 23.748], [6.6, 5.802, 21.786], [6.601, 3.081, 21.986], [3.097, 9.806, 23.374], [1.645, 7.355, 13.876], [5.433, 2.503, 12.815], [10.055, 3.358, 14.999], [5.976, 5.476, 16.401], [0.253, 1.202, 14.618], [1.84, 9.792, 14.386], [7.758, 5.416, 13.419], [3.706, 2.894, 11.927], [3.156, 2.932, 18.242], [8.291, 9.566, 20.029], [2.755, 4.752, 16.607], [7.56, 10.15, 11.923], [9.75, 4.366, 12.965], [1.122, 3.3, 16.442], [4.713, 4.76, 19.847], [0.596, 10.209, 16.357], [4.11, 9.849, 14.196], [1.958, 0.454, 17.844], [1.23, 6.03, 15.831], [3.832, 7.673, 13.766]]}, "structure_after_r2SCAN": {"cell_angstrom": [10.5, 10.5, 29.0], "elements": "O O O O O O O O O O Si O O Si O Si O Si Si Si O O Si O Si Si O O O O O O O O O Si Si Si Si O O O O Si Si Si Si O O O O O O Si O Si Si Si O Si Si O O O Si O O O O O O O Hf O O Hf O O O Hf Hf O Hf O Hf Hf Hf Hf O Hf O O Hf O O O Hf Hf Hf O O O O O O O O O O O O Hf Hf O Hf Hf O O O Hf O O Hf O O O O O Hf O O O O O O Hf O O Hf O O O O Hf Lu Lu Dy Lu O O Dy O O O Lu O O O O Lu Lu O O O", "tags": "00000010100110011001011100111000000101111111001101010010101110101011111111121122221111221121212211222221111222121122121111112121212212212211222211111111111111111111", "positions_angstrom": [[5.554, 1.892, 6.173], [6.562, 4.452, 5.665], [10.26, 9.547, 7.61], [0.335, 1.472, 8.729], [4.855, 10.169, 7.537], [3.696, 0.195, 5.197], [6.728, 9.341, 17.846], [0.95, 10.071, 5.284], [1.357, 8.386, 12.134], [6.982, 8.707, 7.638], [5.445, 3.518, 6.467], [3.99, 5.293, 14.935], [4.972, 0.115, 12.235], [2.313, 3.588, 6.101], [0.058, 5.784, 7.876], [3.57, 7.248, 9.581], [9.054, 5.53, 15.33], [0.138, 5.9, 6.261], [1.889, 1.726, 8.333], [4.727, 6.308, 13.928], [4.656, 7.613, 8.442], [2.47, 6.093, 9.19], [1.326, 8.602, 10.572], [7.924, 3.615, 9.522], [2.177, 0.62, 5.657], [10.296, 10.442, 8.939], [7.101, 3.648, 12.027], [2.078, 0.814, 12.391], [10.072, 10.277, 12.449], [8.821, 9.131, 5.58], [3.919, 3.954, 6.009], [5.776, 3.847, 8.057], [0.394, 7.495, 5.912], [2.238, 0.575, 7.265], [6.264, 9.827, 5.397], [6.129, 0.007, 11.143], [7.304, 8.705, 6.025], [2.373, 2.112, 11.379], [0.805, 6.064, 9.292], [0.257, 5.026, 10.396], [8.907, 1.854, 11.374], [6.099, 5.461, 9.986], [2.775, 8.602, 9.863], [0.538, 4.533, 11.931], [7.601, 5.665, 6.107], [6.919, 4.729, 8.861], [8.938, 0.221, 11.391], [6.159, 6.633, 14.665], [7.612, 5.646, 7.73], [4.416, 7.052, 10.937], [9.173, 5.46, 5.66], [8.914, 10.35, 9.787], [2.057, 3.175, 7.648], [10.387, 9.056, 6.068], [0.831, 10.039, 10.097], [5.102, 0.3, 6.053], [5.77, 6.278, 11.321], [5.566, 8.991, 8.403], [1.512, 5.51, 12.742], [0.89, 0.208, 13.326], [7.656, 2.726, 10.841], [7.103, 7.134, 5.57], [5.179, 5.406, 12.62], [1.957, 2.213, 5.234], [10.179, 6.514, 16.01], [1.336, 4.87, 5.751], [5.843, 9.548, 9.893], [7.114, 6.879, 11.913], [1.073, 3.014, 11.706], [0.37, 7.533, 9.802], [2.624, 1.736, 9.799], [6.384, 1.626, 10.723], [1.137, 2.616, 18.287], [6.475, 1.564, 17.88], [8.339, 6.604, 19.876], [1.275, 7.04, 22.133], [4.409, 9.084, 16.065], [9.85, 3.766, 18.921], [8.275, 5.674, 23.609], [10.025, 4.375, 23.238], [4.777, 1.791, 22.136], [4.777, 5.671, 23.605], [10.007, 0.018, 19.561], [6.604, 6.826, 17.812], [10.285, 5.66, 19.409], [8.254, 8.152, 18.34], [6.523, 9.624, 23.235], [6.528, 4.378, 23.236], [8.333, 2.52, 16.164], [6.476, 0.136, 19.487], [6.524, 8.151, 21.843], [0.977, 9.343, 20.044], [1.274, 1.789, 22.137], [1.244, 6.773, 20.084], [1.274, 8.48, 23.658], [8.273, 0.422, 23.612], [4.84, 8.274, 17.732], [8.375, 2.597, 18.204], [10.023, 9.625, 23.236], [3.026, 2.9, 21.851], [10.025, 2.901, 21.85], [8.272, 8.48, 23.655], [4.778, 3.231, 23.662], [6.916, 4.137, 18.398], [9.984, 1.342, 17.884], [4.926, 7.069, 19.996], [4.996, 1.595, 20.062], [4.772, 0.422, 23.608], [10.025, 8.151, 21.846], [3.025, 8.152, 21.846], [9.739, 9.317, 17.804], [8.274, 7.039, 22.13], [4.928, 2.965, 18.671], [10.392, 8.009, 15.386], [4.774, 7.039, 22.131], [3.026, 4.375, 23.238], [2.939, 8.142, 18.603], [1.276, 5.67, 23.606], [5.251, 1.178, 14.569], [6.377, 5.718, 19.578], [9.753, 6.59, 17.637], [6.568, 3.763, 14.609], [3.079, 6.206, 19.38], [1.634, 4.843, 18.56], [8.276, 3.232, 23.662], [8.22, 1.518, 19.922], [10.022, 5.622, 21.65], [1.186, 1.502, 20.004], [8.275, 1.788, 22.138], [4.099, 6.104, 17.509], [1.274, 3.229, 23.665], [3.017, 0.373, 21.651], [4.953, 3.417, 16.628], [3.025, 5.624, 21.651], [10.021, 0.373, 21.652], [2.638, 10.09, 19.446], [4.774, 8.479, 23.659], [6.522, 0.373, 21.651], [6.298, 2.216, 15.812], [4.7, 9.733, 19.239], [1.272, 0.42, 23.61], [6.527, 5.623, 21.648], [6.528, 2.902, 21.848], [3.023, 9.626, 23.236], [1.639, 7.269, 13.846], [5.402, 2.477, 12.756], [10.0, 3.259, 14.88], [5.918, 5.341, 16.308], [0.188, 1.126, 14.513], [1.79, 9.725, 14.363], [7.723, 5.375, 13.36], [3.649, 2.878, 11.932], [3.091, 2.786, 18.122], [8.224, 9.403, 19.909], [2.713, 4.589, 16.487], [7.522, 10.128, 11.912], [9.705, 4.351, 12.881], [1.068, 3.152, 16.316], [4.644, 4.603, 19.705], [0.495, 10.137, 16.265], [4.043, 9.81, 14.103], [1.897, 0.306, 17.733], [1.161, 5.877, 15.732], [3.822, 7.629, 13.681]]}, "notes_on_the_results": {"known_limit": "Where our DFT code holds a lanthanide's 4f shell in the core, it uses pslibrary's PAW files with an added f projector. That projector was set by agreement with VASP, so a repeat in VASP isn't wholly independent. "}, "run_times": ["melt and quench of 2 cells with the learned potential PET-MAD, 64 runs (164 atoms): 2,667 to 5,602 s each on 4 vCPUs (AMD EPYC, Intel Xeon).", "r²SCAN relaxation in our DFT code, 127 runs (164 atoms): 112 to 2,844 s each on 16 vCPUs (AMD EPYC, Intel Xeon).", "HSE06 single point in our DFT code, 4 runs (164 atoms): 563 to 2,771 s each on 16 vCPUs (AMD EPYC, Intel Xeon)."]}